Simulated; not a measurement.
{"formula": "Mg", "space_group": "P6_3/mmc", "property": "the elastic constants, and the bulk, shear and Young's moduli", "method": {"name": "small strains, starting from the crystal as relaxed in AM05", "program": "VASP 6.6.1", "run_in": "AM05", "as_run": ["VASP strained the relaxed crystal, in AM05."], "in_general": "The cell is strained slightly along each independent direction, its atoms are relaxed, and the elastic constants are read from the stresses, in the ground state's own method and magnetic order. The moduli are Hill's means for a dense polycrystal at 0 K. They say how a perfect crystal gives at first, and nothing of when it yields or breaks. Our DFT code, VASP or ABINIT gives the forces and stresses, and our own scripts fit the constants to them. Outside our DFT code they also relax the atoms, and they correct VASP's stress for its cutoff."}, "notes": ["VASP strained the relaxed crystal, in AM05."], "values": {"bulk_modulus_in_GPa": 38, "shear_modulus_in_GPa": 19, "Young's_modulus_in_GPa": 50}, "structure": {"cell": {"a": 3.169, "c": 5.196}, "sites": [["Mg", "2c", "1/3", "2/3", 0.25]], "relaxed_in": "AM05", "starting_structure": "a measured one from the Crystallography Open Database"}, "notes_on_the_results": {"notes": ["Elastic constants in GPa (atoms relaxed under strains of about 2%, x along a and y in the plane of a and b): C₁₁ = 64.8, C₁₂ = 30.1, C₁₃ = 20.1, C₃₃ = 69.7, C₄₄ = 18.9.", "A polycrystal, by Hill's mean: bulk modulus 37.8 GPa, shear modulus 19.4 GPa, Young's modulus 49.7 GPa, Poisson's ratio 0.28."]}, "run_times": {"this_calculation": ["The learned potential PET-OMat, finite-difference Hessian to precondition DFT's relaxation, 4 runs (2 atoms): 1 to 12 s each on 4 vCPUs (AMD EPYC), summing to 25 s.", "VASP, AM05 relaxation in a fixed cell for the elastic constants, 4 runs (2 atoms, 10,816 k-points): from 22 s (1 step) to 9.3 min (4 steps) on 16 vCPUs, summing to 17 min.", "Together these used 4.5 vCPU-hours."]}}